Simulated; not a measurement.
{"formula": "ZrZnGa", "space_group": "P6_3/mmc", "property": "relaxed structure and formation energy", "method": {"name": "r²SCAN", "program": "dft", "known_error": "On alloys and other crystals with few anions or none in our tests, it missed measured formation enthalpies by 0.05 eV per atom and volumes by 1.5% on average. Its competing phases and elements may have used any of our builds. Put on one zero, their energies agreed within 0.13 meV per atom in nine of ten, but about one magnetic run in fifty ended in another state."}, "notes": ["A learned potential took the relaxation's first steps, and DFT finished it. No distortion of lower symmetry was looked for, except any that an order of spins or orbitals brings, so the crystal may be unstable against one.", "The hull is built from a list of measured and predicted phases of these elements, in the same method. Most of those were relaxed by a learned potential and then loosely by DFT, which in a few left the potential's cell as it was.", "In our tests the cohesive energies of 22 transition metals missed by 0.4 eV per atom on average, and a compound carries its elements' errors in proportion.", "The states at the Fermi level are averaged over about 0.1 eV.", "The formation energy is relative to ω-Zr (lower in r²SCAN than its usual form), hcp Zn and α-Ga."], "structure": {"cell": {"a": 4.259, "c": 6.518}, "sites": [["Zr", "2a", 0, 0, 0], ["Zn", "2c", "1/3", "2/3", 0.25], ["Ga", "2d", "1/3", "2/3", 0.75]], "relaxed_in": "r²SCAN", "before_relaxation": {"source": "a calculated one from the Alexandria database", "space_group": "P6_3/mmc", "cell": {"a": 4.299, "c": 6.543}, "sites": [["Zr", "2a", 0, 0, 0], ["Zn", "2c", "1/3", "2/3", 0.25], ["Ga", "2d", "1/3", "2/3", 0.75]]}}, "values": {"formation_energy_eV_per_atom": -0.556, "energy_above_hull_meV_per_atom": 0, "cohesive_energy_eV_per_atom": 3.89, "band_gap_eV": 0.0, "states_at_fermi_level_per_eV_per_atom": 0.34, "unenhanced_sommerfeld_coefficient_mJ_per_K2_per_mol_of_atoms": 0.81, "density_g_per_cm3": 7.34, "volume_Å3_per_atom": 17.06, "magnetic_order": "none", "dimensions_of_bonding": 3, "is_polar": false, "nearest_neighbours_Å": {"Zn–Ga": 2.46, "Zr–Zn": 2.95}, "neighbours": {"Zr": "6 Zn at 2.95 Å, 6 Ga at 2.95 Å and 2 Zr at 3.26 Å", "Zn": "3 Ga at 2.46 Å and 6 Zr at 2.95 Å", "Ga": "3 Zn at 2.46 Å and 6 Zr at 2.95 Å"}, "lowest_mixture_of_other_formulas": [{"formula": "ZrZn2Ga", "space_group": "P4/mmm", "share_of_atoms": 0.667, "formation_energy_eV_per_atom": -0.467, "structure_is_by_analogy": true}, {"formula": "ZrGa", "space_group": "I4_1/amd", "share_of_atoms": 0.333, "formation_energy_eV_per_atom": -0.724, "structure_is_from": "the Materials Project"}], "energy_above_that_mixture_meV_per_atom": -3}, "notes_on_the_results": {"notes": ["Another structure of this formula, one built by analogy with a form of NpZnGa, in space group Pnma, lies 4 meV per atom below the crystal, which counts as a tie, and has nearly the same volume.", "The relaxed crystal is itself among the listed phases, one from Alexandria.", "No lower state came from starting with parallel spins."]}, "run_times": {"relaxation_and_ground_state": ["The learned potential PET-MAD, first guess at the structure, which DFT may not use (6 atoms): 17 s on 4 vCPUs (AMD EPYC).", "r²SCAN single point, 5 runs (6 atoms): from 6 s (384 k-points, light settings) to 12 s (1,152 k-points) on 4 vCPUs (AMD EPYC), summing to 49 s.", "r²SCAN relaxation (6 atoms, 486 k-points, 5 steps): 13 s on 4 vCPUs (AMD EPYC).", "r²SCAN relaxation (6 atoms, 1,152 k-points, 4 steps): 8 s on 16 vCPUs (AMD EPYC).", "r²SCAN single point with band energies (6 atoms, 486 k-points, bands at 188 k-points): 13 s on 4 vCPUs (AMD EPYC).", "Together these used 8.3 vCPU-minutes."]}}